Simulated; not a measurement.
{"formula": "Rb4AuOBr", "space_group": "I4mm", "property": "band gap", "method": {"name": "HSE06, without phonons or spin–orbit coupling, but for the values that name the coupling", "program": "dft", "known_error": "In our tests on 150 semiconductors to which it gave 1 to 4 eV, HSE06 missed the measured gap by 0.3 eV on average, and was up to about 1 eV too narrow in ionic ones."}, "notes": ["The change that spin–orbit coupling makes to the gap is from HSE06 made self-consistent with it.", "In our tests on 16 gaps under 4 eV, HSE06 with the coupling was 0.2 eV narrower than measured on average, and it can be 1 eV narrower in an ionic crystal.", "Coordinates of k are in the reciprocal axes of the conventional cell."], "structure": {"cell": {"a": 5.392, "c": 17.101}, "sites": [["Rb", "2a", 0, 0, 0], ["Rb", "2a", 0, 0, 0.3122], ["Rb", "4b", 0, 0.5, 0.1545], ["Au", "2a", 0, 0, 0.7972], ["O", "2a", 0, 0, 0.1554], ["Br", "2a", 0, 0, 0.5149]], "relaxed_in": "r²SCAN+rVV10", "starting_structure": "a calculated one from the Alexandria database"}, "values": {"band_gap_eV": 1.52, "gap_type": "indirect", "valence_top_at": "Γ", "conduction_bottom_at": "zone-boundary point k = (0.5, 0, 0.5)", "least_direct_gap_eV": 1.62, "least_direct_gap_at": "zone-boundary point k = (0.5, 0, 0.5)", "band_gap_with_spin_orbit_eV": 1.47, "least_direct_gap_with_spin_orbit_eV": 1.57}, "ground_state": {"method": "r²SCAN+rVV10", "program": "dft", "energy_above_hull_meV_per_atom": 34, "band_gap_eV": 0.66, "band_gap_with_spin_orbit_eV": 0.6, "magnetic_order": "none"}, "run_times": {"this_property": ["HSE06 single point with band energies, 2 runs (7 atoms): 12 s (75 k-points, bands at 2 k-points) and 17 s (3×3×3 k-mesh, bands at 1 k-point) on 16 vCPUs.", "HSE06+SOC single point with band energies (7 atoms, 3×3×3 k-mesh, bands at 1 k-point): 25 s on 16 vCPUs (AMD EPYC).", "Together these used 14 vCPU-minutes."]}}